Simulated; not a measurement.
{"formula": "YAlO3", "space_group": "Cmcm", "property": "electronic permittivity and Born charges", "method": {"name": "HSE06 perturbation theory, with the ions held, on the structure from r²SCAN", "program": "dft", "known_error": "In our tests of HSE06 on 19 crystals without moments, the electronic permittivity was typically 2% from the measured one, and at worst 35% too low."}, "notes": ["The indices and the reflectance, at normal incidence, hold well below the gap and above the vibrations, and the polarisability is by Clausius and Mossotti's relation. A single permittivity is a mean over directions, and the single index and the reflectance follow from the mean electronic permittivity. The principal indices are listed lowest first, and the birefringence is their spread.", "Tensors have x along a and y in the plane of a and b, and a Born tensor is that of the atom at its site's listed position, with a row for each direction of the field. An element's sites are numbered in the structure's order.", "The structure's stability wasn't tested in HSE06.", "The remaining notes are on the crystal's structure and ground state.", "The gap in r²SCAN is typically 20 to 30% too narrow, by our tests."], "caution": "The crystal's structure or ground state is in some doubt; see the notes after the results.", "structure": {"cell": {"a": 11.502, "b": 6.621, "c": 10.081}, "sites": [["Y", "4a", 0, 0, 0], ["Y", "8e", 0.3309, 0, 0], ["Al", "4c", 0, 0.3917, 0.25], ["Al", "8g", 0.1353, 0.8013, 0.25], ["O", "4c", 0, 0.9286, 0.25], ["O", "8f", 0, 0.3135, 0.0836], ["O", "8g", 0.1293, 0.5346, 0.25], ["O", "16h", 0.1775, 0.156, 0.588]], "relaxed_in": "r²SCAN", "starting_structure": "a calculated one from the Materials Project"}, "values": {"electronic_permittivity": 3.17, "refractive_index": 1.78, "principal_refractive_indices": [1.78, 1.781, 1.783], "birefringence": 0.002, "reflectance_below_the_gap": 0.079, "electronic_polarisability_Å3_per_formula_unit": 6.42, "electronic_permittivity_tensor": [[3.17, 0, 0], [0, 3.18, 0], [0, 0, 3.17]], "born_charges_e": [{"site": "Y1", "mean": 3.78, "tensor": [[3.74, 0, 0], [0, 4.08, -0.05], [0, -0.05, 3.51]]}, {"site": "Y2", "mean": 3.76, "tensor": [[3.97, 0, 0], [0, 3.82, 0.01], [0, 0.01, 3.49]]}, {"site": "Al1", "mean": 2.54, "tensor": [[2.38, 0, 0], [0, 2.33, 0], [0, 0, 2.9]]}, {"site": "Al2", "mean": 2.48, "tensor": [[2.29, -0.05, 0], [-0.05, 2.35, 0], [0, 0, 2.81]]}, {"site": "O1", "mean": -1.98, "tensor": [[-2.09, 0, 0], [0, -1.58, 0], [0, 0, -2.28]]}, {"site": "O2", "mean": -2.19, "tensor": [[-2.03, 0, 0], [0, -2.45, -0.32], [0, -0.32, -2.1]]}, {"site": "O3", "mean": -1.97, "tensor": [[-1.69, -0.23, 0], [-0.23, -1.97, 0], [0, 0, -2.25]]}, {"site": "O4", "mean": -2.13, "tensor": [[-2.28, 0.16, 0.28], [0.21, -2.08, -0.16], [0.29, -0.17, -2.01]]}]}, "measured": ["Measured on YAlO3 (orthorhombic distorted perovskite (Pbnm), Pnma): electronic permittivity 3.625 (single crystal, along b, 300 K, spectroscopic ellipsometry).", "Measured on YAlO3 (orthorhombic distorted perovskite (Pbnm), Pnma): electronic permittivity 3.7 (single crystal, along c, 300 K, spectroscopic ellipsometry).", "Measured on YAlO3 (Pnma): refractive index 1.95.", "Measured on YAlO3 (Pnma): refractive index 1.95 (298 K, Ce-activated).", "Measured on YAlO3 (Pnma): refractive index 1.97 (mean index).", "Measured on YAlO3 (Pnma): size of the birefringence 0.017 (single crystal, at 589 nm)."], "ground_state": {"method": "r²SCAN", "program": "dft", "energy_above_hull_meV_per_atom": 76, "magnetic_order": "none"}, "notes_on_the_results": {"notes": ["The remaining notes are on the crystal's structure and ground state.", "The crystal lies 76 meV per atom above another structure of this formula, one from the Materials Project in space group Pnma."]}, "run_times": {"this_property": ["HSE06 single point (30 atoms, 12 k-points): 11 s on 16 vCPUs (AMD EPYC).", "HSE06 DFPT permittivity and Born charges with their ground state (30 atoms, 12 k-points, further k-points of its own for the field's response): 58 s on 16 vCPUs (AMD EPYC).", "Together these used 18 vCPU-minutes."]}}